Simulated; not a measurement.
{"formula": "Ga4AsP3", "space_group": "P-43m", "property": "point defect", "of": {"defect": "interstitial As"}, "method": {"name": "HSE06 supercell at one k-point, with the atoms held where r²SCAN left them after a search in PBEsol, and corrected for its size", "program": "VASP 6.6.1, with our DFT code for the band gap and the permittivities, and pydefect 0.10.1 for the correction", "known_error": "This sort of defect wasn't checked systematically, but donors' levels deeper than 0.1 eV were 0.3 eV from measured ones on average, and anion vacancies' 0.5 eV."}, "notes": ["Only its likeliest places were calculated, so a lower one may have been missed. Only the nearest neighbours are listed, so longer bonds may be left out.", "The remaining notes are on the crystal's structure and ground state.", "The gap in r²SCAN is typically 20 to 30% too narrow, by our tests."], "values": {"host_band_gap_eV": 1.94, "stable_charges": [1, -1], "further_charges_may_be_stable": true, "transition_levels": [{"charges": "+1/-1", "above_valence_band_eV": 1.15, "below_conduction_band_eV": 0.79}]}, "structure": {"cell": {"a": 5.505}, "sites": [["Ga", "4e", 0.2542, 0.2542, 0.2542], ["As", "1a", 0, 0, 0], ["P", "3c", 0, 0.5, 0.5]], "relaxed_in": "r²SCAN", "starting_structure": "an ordered model of a disordered alloy, made by putting other elements into a structure from the Materials Project or the Crystallography Open Database and relaxing it with the learned potential PET-OMat"}, "ground_state": {"method": "r²SCAN", "program": "our DFT code", "energy_above_hull_meV_per_atom": 6, "magnetic_order": "none"}, "notes_on_the_results": {"notes": ["Charges from +3 to −3 were calculated, in a supercell of 48 atoms whose images lie 9.5 Å apart. There, at one mean-value k-point, away from Γ, VASP relaxed 63 defect structures with PBEsol, and then, with r²SCAN, the best at each charge that the defect held. A relaxation stops, often at its first step in the second functional, once it is predicted to gain under 4 meV more in the first or 8 meV in the second, and that gain is counted. One that runs out of steps may have up to 50 meV left. The size correction (after Kumagai and Oba) uses a static permittivity of 11.8.", "VASP then ran HSE06 on nine of the defect's structures and on the perfect cell, with the atoms held. Those are the states that were stable in r²SCAN or might become so, and the hybrid hasn't tested any other charge. The valence-band top is the perfect cell's highest level, moved by r²SCAN's step from its k-point to the true top, and the gap of 1.9 eV is HSE06's by our DFT code.", "As the Fermi level rises through the gap, the defect's charge goes from +1 to −1. (+1/−1) lies 1.15 eV above the valence-band top and 0.79 eV below the conduction-band bottom. It takes more than one electron at once, but there the charge 0 lies 0.00 eV higher, so near that a negative U isn't shown.", "At a charge of −1, it has 1 P at 2.23 Å and 2 Ga at 2.32 to 2.36 Å, and one P atom has moved 1.2 Å away from it. At a charge of +1, it has 4 Ga at 2.43 to 2.46 Å, and one P atom has moved 3.2 Å away from it.", "With self-interaction taken out, the study in r²SCAN traps an electron 0.93 eV from the conduction-band bottom, at a charge of 0. Methods can differ by half an eV or more on such a carrier, even on one structure.", "Where this defect's charge is +2, an atom has left its site, or a carrier lies some way off, so the defect has no clear centre. The size correction's point charge is then put at whichever of several places, among the defect's parts, makes the correction largest. One point charge describes so extended a defect only roughly, so that energy and its levels are less sure.", "At charges of +3, +1, −1 and −3, 17 of the structures began with this As exchanged with a nearby P. Low-lying results were relaxed at neighbouring charges too. The promising ones were relaxed with r²SCAN too, and were to count only where they lay over 0.05 eV below the best other structure. In VASP's runs with r²SCAN, those led to a lower structure than the rest of the search did, by 0.12 eV at +2, 0.28 eV at +1, 0.20 eV at 0 and 0.28 eV at −1. At +2, +1, 0 and −1 the hybrid was run both on the best of those structures and on the best other one, and took the lower by its own energies. At +2 and +1 this As has taken the place of one P, and lies 0.04 to 0.07 Å from that site. So the defect is there really As on P's site, with an interstitial P 2.90 to 3.22 Å away. At +1 that P has 1 P at 2.16 Å, 1 Ga at 2.22 Å and 1 As at 2.34 Å. At +2 that P is bonded to one of the host's P, at 2.16 Å. At −1 this As shares a site with one P, 2.23 Å away. No barrier between the forms was calculated, so a higher one may persist, with other levels. Not every stable charge has that form, and a level between two forms holds only in equilibrium, since the atoms have to change places. The distortions that might trap a carrier at +1 were sought only on the As and the atoms nearest it, which needn't include the displaced P. Once this As has the site of one P, and that atom lies about 4.3 Å away or more, the two are taken as separate defects, and aren't counted here. Those may together cost less."]}, "run_times": {"this_property": ["Our DFT code, r²SCAN single point (8 atoms, 54 k-points): 8 s on 4 vCPUs (AMD EPYC).", "Our DFT code, HSE06 single point with band energies (8 atoms, 54 k-points, bands at 1 k-point): 14 s on 16 vCPUs (AMD EPYC).", "Our DFT code, r²SCAN single point with band energies (8 atoms, 108 k-points, bands at 4 k-points): 9 s on 4 vCPUs (AMD EPYC).", "Our DFT code, r²SCAN DFPT Γ-point phonons, permittivity and Born charges with their ground state (8 atoms, 5×5×5 k-mesh, 7×7×7 k-mesh for the density and further k-points of its own for the field's response): 32 s on 16 vCPUs (AMD EPYC).", "pydefect, finite-size charge corrections, 81 runs: 1 to 4 s each on 4 vCPUs, summing to 3.2 min.", "Its runs, timed or not, include those on the perfect crystal, and the semilocal search for the defect's structures."]}}